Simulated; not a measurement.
{"formula": "La2HfN2Te2", "space_group": "I4/mmm", "property": "electronic permittivity and Born charges", "method": {"name": "HSE06 perturbation theory, with the ions held, on the structure from r²SCAN", "program": "dft", "known_error": "In our tests of HSE06 on 19 crystals without moments, the electronic permittivity was typically 2% from the measured one, and at worst 35% too low."}, "notes": ["The indices and the reflectance, at normal incidence, hold well below the gap and above the vibrations, and the polarisability is by Clausius and Mossotti's relation. A single permittivity is a mean over directions, and the single index and the reflectance follow from the mean electronic permittivity. The principal indices are listed lowest first, and the birefringence is their spread.", "Tensors have x along a and y in the plane of a and b, and a Born tensor is that of the atom at its site's listed position, with a row for each direction of the field.", "The structure's stability wasn't tested in HSE06.", "The values leave out spin–orbit coupling.", "The remaining notes are on the crystal's structure and ground state.", "With spin–orbit coupling a gap in r²SCAN is usually too narrow, so it needn't be nearer the real one than the gap without."], "caution": "Some of these results are doubtful; see the notes after them.", "structure": {"cell": {"a": 4.319, "c": 17.189}, "sites": [["La", "4e", 0, 0, 0.3997], ["Hf", "2a", 0, 0, 0], ["N", "4c", 0, 0.5, 0], ["Te", "4e", 0, 0, 0.1747]], "relaxed_in": "r²SCAN", "starting_structure": "a calculated one from the Alexandria database"}, "values": {"electronic_permittivity": 9.29, "refractive_index": 3.05, "principal_refractive_indices": [3.028, 3.028, 3.087], "birefringence": 0.059, "reflectance_below_the_gap": 0.256, "electronic_polarisability_Å3_per_formula_unit": 28.1, "electronic_permittivity_tensor": [[9.17, 0, 0], [0, 9.17, 0], [0, 0, 9.53]], "born_charges_e": [{"site": "La", "mean": 4.06, "tensor": [[4.16, 0, 0], [0, 4.16, 0], [0, 0, 3.87]]}, {"site": "Hf", "mean": 6.04, "tensor": [[6.58, 0, 0], [0, 6.58, 0], [0, 0, 4.96]]}, {"site": "N", "mean": -4.6, "tensor": [[-3.98, 0, 0], [0, -6.32, 0], [0, 0, -3.51]]}, {"site": "Te", "mean": -2.48, "tensor": [[-2.3, 0, 0], [0, -2.3, 0], [0, 0, -2.84]]}]}, "ground_state": {"method": "r²SCAN", "program": "dft", "energy_above_hull_meV_per_atom": 73, "magnetic_order": "none"}, "notes_on_the_results": {"notes": ["Those differ slightly, which adds to the error of any difference between the runs, and can by itself fail a check.", "The field's k-mesh was a little too coarse. So HSE06's response is corrected by two thirds of the change that r²SCAN shows from that mesh to a converged one, since HSE06's electronic permittivity changed by about that share in our tests. Uncorrected, the mean electronic permittivity is 9.06.", "Where the gap without exact exchange is narrow or closed, as it is here, HSE06's electronic permittivity can be far off.", "The remaining notes are on the crystal's structure and ground state.", "Without spin–orbit coupling, a narrow gap in r²SCAN of a compound of Sb, Te, Hg or Tl can be too wide as well as too narrow."]}, "run_times": {"this_property": ["HSE06 single point (7 atoms, 75 k-points): 9 s on 16 vCPUs (AMD EPYC).", "HSE06 DFPT permittivity and Born charges with their ground state (7 atoms, 75 k-points): 6.2 min on 16 vCPUs (AMD EPYC).", "r²SCAN DFPT permittivity and Born charges with their ground state (7 atoms, 75 k-points): 2.2 min on 4 vCPUs (Intel Xeon).", "r²SCAN DFPT permittivity and Born charges with their ground state (7 atoms, 147 k-points, further k-points of its own for the field's response): 27 s on 16 vCPUs (Intel Xeon).", "Together these used 1.9 vCPU-hours."]}}